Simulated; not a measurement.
{"formula": "WTe2", "space_group": "P-6m2", "property": "Seebeck coefficient against doping and temperature", "of": {"carriers": "electrons"}, "method": {"name": "Boltzmann equation at a constant relaxation time, on HSE06's bands with spin–orbit coupling, as our own script fitted them to its levels and r²SCAN's", "program": "The DFT code and BoltzTraP2 26.3.1", "known_error": "In our tests on 16 doped crystals with gaps under 1 eV in r²SCAN, it missed 66 measured coefficients by 20 μV/K in the median, and nine in ten by under 70."}, "notes": ["BoltzTraP2 interpolated the bands from 67 k-points that symmetry leaves distinct, and misses further points near the edges by about 4 meV.", "Each mass is that of one parabolic band with as many electrons and the same conductivity or Seebeck coefficient. Those are of the electrons alone, and count the undoped crystal's own among them.", "The values without an axis are for grains of all orientations side by side.", "While one sign of carrier conducts, the coefficient depends on how the relaxation time changes with energy, and not on its length. The second set of values has scattering in proportion to the density of states, which in doped crystals missed measurements by more, nearly always falling short, and sometimes had the wrong sign.", "The highest power factor is sought among the dopings of 10¹⁷ to 10²¹ per cm³ that give the coefficient the carriers' own sign, and leave the Fermi level within 0.5 eV of the gap.", "Doping only moves the Fermi level in the static crystal's bands, which is crude at 10²¹ per cm³. Phonon drag and polarons are left out, and whether the crystal can be so doped or so heated isn't calculated.", "The remaining notes are on the crystal's structure and ground state.", "Without spin–orbit coupling, a narrow gap in r²SCAN+rVV10 of a compound of Sb, Te, Hg or Tl can be too wide as well as too narrow.", "With spin–orbit coupling a gap in r²SCAN+rVV10 is usually too narrow, so it needn't be nearer the real one than the gap without."], "caution": "Some of these results are doubtful; see the notes after them.", "structure": {"cell": {"a": 3.543, "c": 28.902}, "sites": [["W", "1a", 0, 0, 0], ["W", "1d", "1/3", "2/3", 0.5], ["W", "2g", 0, 0, 0.2526], ["Te", "2g", 0, 0, 0.4378], ["Te", "2h", "1/3", "2/3", 0.0622], ["Te", "2i", "2/3", "1/3", 0.1904], ["Te", "2i", "2/3", "1/3", 0.3148]], "relaxed_in": "r²SCAN+rVV10", "starting_structure": "a calculated one from the Open Quantum Materials Database"}, "values": {"seebeck_coefficient_microvolt_per_K": null}, "ground_state": {"method": "r²SCAN+rVV10", "program": "dft", "energy_above_hull_meV_per_atom": 40, "magnetic_order": "none"}, "notes_on_the_results": {"notes": ["The interpolation puts a band edge 40 meV beyond every calculated level, which is more than our check allows. So the figures are only a guide, and aren't counted as this crystal's values.", "The bands are r²SCAN's, corrected by a fit to HSE06's own levels at 35 k-points. Near the edges the fit misses a point that is left out of it by about 7 meV, on average.", "The bands have a gap of 0.96 eV, against a gap of 0.83 eV in r²SCAN with spin–orbit coupling. HSE06 was made self-consistent on a thin k-mesh, which can widen a narrow gap by about 0.05 eV.", "Within 0.3 eV of their bottom, the conduction bands have minima at a point near k = (0.21, 0.21, 0) (6 valleys, in one spin–orbit branch), at K (2 valleys, 0.02 eV higher), at H (2 valleys, in one spin–orbit branch, 0.02 eV higher), at K (2 valleys, 0.05 eV higher) and further off at other points. Here k is in the reciprocal axes of the conventional cell. Valleys with a barrier of under 15 meV between them count as one. Where the coupling parts the spins, a valley that is named for a point may lie beside it.", "The undoped crystal's own electrons and holes change the coefficient by 10 μV/K or more up to 10¹⁸ per cm³ at 900 K, and the second set's often at heavier doping and lower temperature too. Those values hang on the gap, and on giving electrons and holes the same relaxation time.", "The undoped values hang on the gap, and the coefficient above all on the assumption that electrons and holes have the same relaxation time. At 600 and 900 K the two sets disagree even in its sign, so the bands alone don't settle it. At 600 K they hold only for a perfect crystal, since a real one's defects can outnumber so few carriers. At 300 K the gap is too wide for the sums to give them.", "The remaining notes are on the crystal's structure and ground state.", "The crystal lies 40 meV per atom above another structure of this formula, one from the Materials Project in space group Pmn2_1."]}, "run_times": {"this_property": ["r²SCAN single point, 2 runs (12 atoms): 11 s (49 k-points) and 27 s (242 k-points) on 4 vCPUs (Intel Xeon).", "r²SCAN single point with band energies, 2 runs (12 atoms, 49 k-points): 13 s (bands at 6 k-points) and 43 s (bands at 39 k-points) on 4 vCPUs (Intel Xeon).", "r²SCAN+SOC single point with band energies, 3 runs (12 atoms, 49 k-points): from 19 s (bands at 5 k-points) to 2.0 min (bands at 72 k-points) on 16 vCPUs (Intel Xeon), summing to 3.0 min.", "Gaussian-process model of a hybrid's correction to the bands, 3 runs: 1 s each on 4 vCPUs (Intel Xeon), summing to 3 s.", "HSE06+SOC single point with band energies, 5 runs (12 atoms, 25 k-points, bands at 6 k-points, light settings): 2.7 to 4.6 min each on 32 vCPUs (Intel Xeon), summing to 20 min.", "BoltzTraP2, band interpolation and Boltzmann transport (12 atoms, 26 bands, 67 irreducible k-points): 5 s on 4 vCPUs (Intel Xeon).", "BoltzTraP2, band interpolation and search for valleys (12 atoms, 26 bands, 67 irreducible k-points): 2 s on 4 vCPUs (Intel Xeon).", "Together these used 12 vCPU-hours."]}}